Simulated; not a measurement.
{"formula": "Ba3BiRu2O9", "space_group": "P-3m1", "property": "relaxed structure and formation energy", "method": {"name": "r²SCAN", "program": "dft", "known_error": "On oxides and halides in our tests, it missed measured formation enthalpies by 0.07 eV per atom and volumes by 1% on average. Its competing phases and elements may have used any of our builds. Put on one zero, their energies agreed within 0.13 meV per atom in nine of ten, but about one magnetic run in fifty ended in another state."}, "notes": ["A learned potential took the relaxation's first steps, and DFT finished it. No distortion of lower symmetry was looked for, except any that an order of spins or orbitals brings, so the crystal may be unstable against one.", "The values with spin–orbit coupling rest on a further run, with no atom moved and the spins started along c. All the others leave it out. In our tests on four compounds of Pb, formation energies lay 0.12 eV per atom below measured enthalpies on average without the coupling, and 0.03 below with it.", "The hull is built from a list of measured and predicted phases of these elements, in the same method. Most of those were relaxed by a learned potential and then loosely by DFT, which in a few left the potential's cell as it was.", "In our tests the cohesive energies of 22 transition metals missed by 0.4 eV per atom on average, and a compound carries its elements' errors in proportion.", "Without spin–orbit coupling, which lowers free atoms of Tl, Pb, Bi and Po, the cohesive energy is too high.", "The states at the Fermi level are averaged over about 0.1 eV.", "A label such as Ba1 counts that element's sites, in the structure's order.", "The formation energy is relative to bcc Ba, rhombohedral Bi, hcp Ru and O₂ molecules.", "Without a U, r²SCAN can turn an insulating oxide or halide with moments into a metal.", "The magnetic orders were compared without spin–orbit coupling, which is strong on Ru, and can change which is lowest.", "r²SCAN can give a metal moments that are too large, or that the real one lacks, and can choose the wrong order."], "values": {"formation_energy_eV_per_atom": -2.03, "energy_above_hull_meV_per_atom": 16, "cohesive_energy_eV_per_atom": 5.13, "band_gap_eV": 0.0, "states_at_fermi_level_per_eV_per_atom": 0.2, "unenhanced_sommerfeld_coefficient_mJ_per_K2_per_mol_of_atoms": 0.47, "density_g_per_cm3": 7.42, "volume_Å3_per_atom": 14.44, "magnetic_order": "antiferromagnetic", "kind_of_order_is_decided_in_this_method": true, "net_moment_μB_per_formula_unit": 0.0, "formation_energy_with_spin_orbit_eV_per_atom": -1.997, "band_gap_with_spin_orbit_eV": 0.0, "states_at_fermi_level_with_spin_orbit_per_eV_per_atom": 0.2, "dimensions_of_bonding": 3, "is_polar": false, "nearest_neighbours_Å": {"Ru–O": 1.94, "Bi–O": 2.27, "Ba–O": 2.89}, "neighbours": {"Ba1": "12 O (6 at 2.91 and 6 at 2.93 Å) [BaO₁₂ cuboctahedron]", "Ba2": "12 O (3 at 2.89, 6 at 2.94 and 3 at 3.08 Å) [BaO₁₂ cuboctahedron]", "Bi": "6 O at 2.27 Å [BiO₆ octahedron]", "Ru": "6 O (3 at 1.94 and 3 at 2.04 Å) [RuO₆ octahedron]", "O1": "2 Ru at 2.04 Å (180° apart) and 4 Ba (2 at 2.89 and 2 at 2.93 Å)", "O2": "1 Ru at 1.94 Å, 1 Bi at 2.27 Å (Ru–O–Bi 179°) and 4 Ba (1 at 2.91, 2 at 2.94 and 1 at 3.08 Å)"}, "shortest_distances_of_other_pairs_Å": {"Ba–Ru": 3.47, "Ba–Bi": 3.62}, "lowest_mixture_of_other_formulas": [{"formula": "Ba2BiRuO6", "space_group": "R-3", "share_of_atoms": 0.667, "formation_energy_eV_per_atom": -2.046, "structure_is_from": "our own calculations"}, {"formula": "BaRuO3", "space_group": "P6_3/mmc", "share_of_atoms": 0.333, "formation_energy_eV_per_atom": -2.047, "structure_is_from": "the Materials Project"}], "energy_above_that_mixture_meV_per_atom": 16}, "measured": ["Measured on Ba3BiRu2O9 (C2/c): volume 15.02 Å³/atom (293 K, diffraction)."], "structure": {"cell": {"a": 5.866, "c": 7.266}, "sites": [["Ba", "1a", 0, 0, 0], ["Ba", "2d", "1/3", "2/3", 0.3222], ["Bi", "1b", 0, 0, 0.5], ["Ru", "2d", "1/3", "2/3", 0.844], ["O", "3e", 0.5, 0, 0], ["O", "6i", 0.1783, 0.8217, 0.6871]], "relaxed_in": "r²SCAN", "before_relaxation": {"source": "a calculated one from the Alexandria database", "space_group": "P-3m1", "cell": {"a": 5.939, "c": 7.363}, "sites": [["Ba", "1a", 0, 0, 0], ["Ba", "2d", "1/3", "2/3", 0.3201], ["Bi", "1b", 0, 0, 0.5], ["Ru", "2d", "1/3", "2/3", 0.843], ["O", "3e", 0.5, 0, 0], ["O", "6i", 0.1777, 0.8223, 0.687]]}}, "notes_on_the_results": {"notes": ["Through its 12 O, Ba1 shares faces with 6 Ba, 2 Bi and 6 Ru, and corners with 12 Ba. Through its 12 O, Ba2 shares faces with 6 Ba, 3 Bi and 5 Ru, and corners with 12 Ba. Through its 6 O, Bi shares faces with 8 Ba, and corners with 6 Ru. Through its 6 O, Ru shares faces with 8 Ba, and corners with 3 Bi and 3 Ru (Ru–O–Ru 180°).", "Another structure of this formula, a measured one (COD 4030510) in space group C2/c, lies 10 meV per atom below the crystal. That structure has a formation energy of −2.040 eV per atom and 15.1 Å³ per atom, and is listed with 30 atoms in its primitive cell. On its own mesh of k-points, that structure's gap is 0.8 eV in r²SCAN (a full calculation may find another magnetic order, and a gap that differs by about 1 eV).", "Its Fermi level lies about 0.3 eV above a gap of about 0.3 eV, with 2 electrons between them for every 30 atoms."]}, "run_times": {"relaxation_and_ground_state": ["The learned potential PET-MAD, first guess at the structure, which DFT may not use (15 atoms): 11 s on 4 vCPUs (Intel Xeon).", "r²SCAN single point, 6 runs (15 atoms): from 7 s (100 k-points, light settings) to 19 s (100 k-points, spin-polarised, light settings) on 4 vCPUs (AMD EPYC), summing to 83 s.", "r²SCAN single point, 12 runs (spin-polarised): from 8 s (30 atoms, 50 k-points, light settings) to 1.7 min (60 atoms, 144 k-points) on 16 vCPUs (AMD EPYC), summing to 5.6 min.", "r²SCAN relaxation, 3 runs (spin-polarised): from 19 s (15 atoms, 240 k-points, 7 steps) to 91 s (60 atoms, 54 k-points, 6 steps) on 16 vCPUs (AMD EPYC), summing to 2.6 min.", "r²SCAN single point with band energies (30 atoms, 288 k-points, bands at 99 k-points, spin-polarised): 80 s on 16 vCPUs (AMD EPYC).", "r²SCAN single point with density of states (30 atoms, 50 k-points, 400-point k-mesh for the density of states, spin-polarised): 31 s on 16 vCPUs (AMD EPYC).", "r²SCAN+SOC single point with density of states (30 atoms, 50 k-points, 400-point k-mesh for the density of states): 70 s on 16 vCPUs (AMD EPYC).", "Together these used 3.1 vCPU-hours."]}}